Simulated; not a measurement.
{"material": "Fd-3m HfMo₂(111) on Fm-3m NdSb(100)", "family": "joints between two conductors", "design": {"substrate": "NdSb", "film": "HfMo2", "fit": 1}, "method": "One abrupt interface between two stoichiometric slabs in vacuum, at 0 K, with the film strained to the substrate. Indices are on the axes of each space group's standard setting. Each crystal was relaxed beforehand in r²SCAN+rVV10 in VASP. The learned potential PET-MAD ranked its faces and endings, and with D3 chose the arrangement, and but for magnetic metals and some other magnets set the film's thinning and inner displacements and each slab's far face, which DFT holds as they are. r²SCAN+rVV10 in our DFT code (PAW, 480 eV, dipole correction) relaxed up to 6 Å on each side of the interface, and the same atoms of each slab alone, for up to three pairs of endings. The values are those of the pair with the highest work of separation less the cost of its two cuts, which is the potential's less what the bare slabs gain in DFT.", "check_against_measurements": {"summary": "The works were compared with published values for 30 pairs. The 6 pairs of solid elements, whose values rest on estimated surface energies, were 0.27 J/m² off (root mean square), but the 24 of a metal on a carbide, nitride or boride, mostly measured as liquid drops and then raised by 28% (the median by which the solid metals' calculated surface energies exceed their liquids' measured surface tensions), were 1.3 J/m² too high on average, and their differences hardly beat predicting none (1.15 against 1.26 J/m²). The work functions of 41 faces, nearly all of elements, were 0.31 eV off, and 0.11 eV too low on average. Works between other compounds, and the distance, are unchecked. About a fifth of the library was added after this comparison: most of its magnets, ordered alloys and semimetals, every crystal of over 24 atoms, and those with Pr, Nd or a noble gas.", "properties": {"work of separation": {"bar": "missed, with an error in a change of 1.18 J/m², against a bar of 0.45 and 1.44 for predicting no change", "least_change_taken_as_resolved": "1.45 J/m²"}, "contact potential": {"bar": "missed, with an error in a change of 0.41 eV, against a bar of 0.30 and 0.82 for predicting no change", "least_change_taken_as_resolved": "0.45 eV"}}}, "warnings": ["The 4f electrons of Nd are held in the core, as for a trivalent atom, by pslibrary's PAW files with an added f projector that was set by agreement with VASP.", "Nothing tests how far the two crystals would react in time, or whether this interface could be grown. Other faces, endings or oxygen contents can give very different values."], "caution": "Some of these results are doubtful; see the notes after them.", "substrate": {"formula": "NdSb", "space_group": "Fm-3m", "lattice_lengths_A": [6.386, 6.386, 6.386], "face": "(100)", "cells_in_the_ending": 1, "outer_planes_before_relaxing": "NdSb, NdSb at 3.2 Å", "on_the_relaxed_bare_face": "each element's outermost atom lies at a depth of 0.0 Å for Sb and 0.2 Å for Nd", "bare_work_function_eV": 3.98}, "film": {"formula": "HfMo2", "space_group": "Fd-3m", "lattice_lengths_A": [7.535, 7.535, 7.535], "face": "(111)", "cells_in_the_ending": 1, "outer_planes_before_relaxing": "Mo₃, Hf at 1.6 Å, Mo at 2.2 Å, Hf at 2.7 Å", "on_the_relaxed_bare_face": "each element's outermost atom lies at a depth of 0.0 Å for Mo and 1.6 Å for Hf", "note": "The lattice lengths are the unstrained crystal's, and the bare levels the strained film's.", "bare_work_function_eV": 4.77}, "fit": "5 cells of HfMo₂(111) on 6 of NdSb(100), with [1-21] along [011], in 122.4 Å² and 138 atoms; the film is strained by +1.7% and −2.1% in the plane and +0.1% along its normal", "values": {"work_of_separation_J_per_m2": 2.43, "shortest_distance_across_A": 2.7, "contact_potential_eV": 0.79}, "standard_errors": {}, "definitions": {"work_of_separation_J_per_m2": "The energy to part the interface into two relaxed slabs, with the film still strained.", "shortest_distance_across_A": "The shortest distance between an atom of the substrate and one of the film.", "contact_potential_eV": "The film's work function less the substrate's, on the bare faces that join."}, "search": ["the learned potential PET-MAD, with D3's dispersion, relaxed 30 placings of 3 pairs of endings, and has a work of separation of 2.47 J/m² for this one", "NdSb ends, before relaxing and in one cell of its face, in NdSb, NdSb at 3.2 Å", "HfMo₂ ends, before relaxing and in one cell of its face, in Mo₃, Hf at 1.6 Å, Mo at 2.2 Å, Hf at 2.7 Å", "the potential has no spin, and was given La in place of Nd"], "other_endings": ["in the same DFT with HfMo₂ ending in Hf, Mo at 0.5 Å, Hf at 1.1 Å, Mo₃ at 2.7 Å, which ranks 0.21 J/m² behind: contact potential −0.22 eV and work of separation 2.27 J/m², with a bare work function of 3.76 eV for HfMo₂ and Mo–Sb nearest across (its joined cell's furthest atom, of Sb, moved 0.52 Å)", "in the same DFT with HfMo₂ ending in Hf, Mo₃ at 1.6 Å, which ranks 0.91 J/m² behind: contact potential −0.94 eV and work of separation 1.72 J/m², with a bare work function of 3.04 eV for HfMo₂ and Hf–Sb nearest across (its joined cell's furthest atom, of Sb, moved 0.48 Å)"], "bonding": "shortest distance across 2.70 Å (Mo–Sb, the film's atom first); contacts within 1.17 times their covalent radii and 0.7 Å of both atoms' shortest: Mo–Sb 11.4 per nm² at 2.70–3.31 Å, Mo–Nd 10.6 per nm² at 2.96–3.55 Å, Hf–Nd 0.8 per nm² at 3.95 Å", "structure": {"cell_A": [[-9.032, 0.0, 0.0], [-4.516, -13.548, 0.0], [0.0, 0.0, 38.4]], "symbols": "Nd Sb Nd Sb Nd Sb Nd Sb Nd Sb Nd Sb Nd Sb Nd Sb Nd Sb Nd Sb Nd Sb Nd Sb Nd Sb Nd Sb Nd Sb Nd Sb Nd Sb Nd Sb Nd Sb Nd Sb Nd Sb Nd Sb Nd Sb Nd Sb Hf Mo Hf Mo Mo Mo Hf Mo Hf Mo Mo Mo Hf Mo Hf Mo Mo Mo Hf Mo Hf Mo Mo Mo Hf Mo Hf Mo Mo Mo Hf Mo Hf Mo Mo Mo Hf Mo Hf Mo Mo Mo Hf Mo Hf Mo Mo Mo Hf Mo Hf Mo Mo Mo Hf Mo Hf Mo Mo Mo Hf Mo Hf Mo Mo Mo Hf Mo Hf Mo Mo Mo Hf Mo Hf Mo Mo Mo Hf Mo Hf Mo Mo Mo Hf Mo Hf Mo Mo Mo", "substrate_atoms": 48, "positions_from_the_learned_potential_A": [[-6.77, -6.76, 7.55], [-9.04, -9.02, 7.4], [-9.03, -9.02, 10.71], [-6.78, -6.76, 10.73], [-6.76, -6.8, 13.95], [-9.05, -9.02, 13.99], [-9.13, -8.85, 17.24], [-6.68, -7.0, 17.26], [-6.77, -2.24, 7.55], [-9.04, -4.5, 7.4], [-9.03, -4.5, 10.71], [-6.78, -2.25, 10.73], [-6.75, -2.25, 13.96], [-9.01, -4.51, 13.94], [-8.91, -4.46, 17.1], [-6.66, -2.32, 17.37], [-2.26, -6.76, 7.55], [-4.52, -9.02, 7.4], [-4.52, -9.02, 10.71], [-2.26, -6.76, 10.73], [-11.28, -6.75, 13.96], [-4.49, -9.04, 13.94], [-4.4, -9.11, 17.1], [-11.19, -6.55, 17.28], [-2.26, -2.24, 7.55], [-4.52, -4.5, 7.4], [-4.52, -4.5, 10.71], [-2.26, -2.25, 10.73], [-2.27, -2.26, 13.97], [-4.53, -4.52, 13.98], [-4.62, -4.71, 17.22], [-2.33, -2.4, 17.23], [-6.77, -11.27, 7.55], [-9.04, -13.53, 7.4], [-9.03, -13.54, 10.71], [-6.78, -11.28, 10.73], [-6.79, -11.28, 13.97], [-9.03, -13.55, 14.04], [-4.52, -0.01, 17.35], [-6.85, -11.17, 17.24], [-11.29, -11.27, 7.55], [-4.52, -13.53, 7.4], [-4.52, -13.54, 10.71], [-11.29, -11.28, 10.73], [-11.26, -11.29, 13.96], [-13.54, -13.54, 14.0], [-0.09, -0.01, 17.19], [-11.18, -11.25, 17.37], [-9.49, -8.14, 31.0], [-7.98, -5.44, 30.58], [-1.93, -5.43, 30.06], [-8.71, -9.5, 28.46], [-8.71, -6.79, 28.46], [-10.97, -8.14, 28.46], [-1.93, -5.43, 26.83], [-9.46, -8.15, 26.31], [-7.94, -5.44, 25.76], [-10.2, -6.81, 24.11], [-10.2, -4.1, 24.13], [-7.94, -8.15, 24.1], [-7.95, -5.43, 22.54], [-1.93, -5.48, 21.95], [-9.42, -8.22, 21.36], [-2.6, -4.02, 19.72], [-2.85, -7.1, 19.85], [-9.56, -5.59, 19.86], [-4.97, -10.85, 31.0], [-3.46, -8.15, 30.58], [-6.45, -8.14, 30.06], [-4.19, -12.21, 28.46], [-4.19, -9.5, 28.46], [-6.45, -10.85, 28.46], [-6.45, -8.14, 26.83], [-4.94, -10.86, 26.31], [-3.43, -8.15, 25.76], [-5.69, -9.49, 24.14], [-5.68, -6.77, 24.12], [-12.46, -10.85, 24.14], [-3.44, -8.15, 22.54], [-6.45, -8.1, 21.96], [-4.92, -10.8, 21.44], [-7.36, -6.49, 19.84], [-7.12, -9.57, 19.73], [-5.07, -7.99, 19.86], [-9.49, -2.72, 31.0], [-7.98, -0.02, 30.58], [-1.93, -0.02, 30.06], [-8.71, -4.08, 28.46], [-8.71, -1.38, 28.46], [-1.94, -2.73, 28.46], [-1.93, -0.02, 26.83], [-9.46, -2.73, 26.31], [-7.94, -0.02, 25.76], [-1.16, -1.4, 24.17], [-5.67, -12.19, 24.17], [-7.94, -2.74, 24.14], [-7.91, -0.02, 22.6], [-1.91, -0.02, 22.09], [-9.44, -2.77, 21.44], [-7.1, -12.22, 19.81], [-2.59, -1.37, 19.81], [-0.34, -0.01, 20.12], [-4.97, -0.01, 31.0], [-7.98, -10.86, 30.58], [-10.96, -10.85, 30.06], [-4.19, -1.37, 28.46], [-8.71, -12.21, 28.46], [-6.45, -0.02, 28.46], [-10.96, -10.85, 26.83], [-4.94, -0.02, 26.31], [-7.94, -10.86, 25.76], [-10.19, -12.2, 24.12], [-10.19, -9.5, 24.12], [-3.43, -0.02, 24.14], [-7.92, -10.84, 22.51], [-10.92, -10.86, 21.97], [-4.87, -0.02, 21.42], [-11.68, -9.64, 19.88], [-11.66, -12.3, 19.88], [-9.25, -10.95, 19.75], [-4.97, -5.43, 31.0], [-3.46, -2.73, 30.58], [-6.45, -2.72, 30.06], [-4.19, -6.79, 28.46], [-4.19, -4.09, 28.46], [-6.45, -5.44, 28.46], [-6.45, -2.72, 26.83], [-4.94, -5.44, 26.31], [-3.43, -2.73, 25.76], [-5.67, -4.09, 24.12], [-5.67, -1.39, 24.12], [-3.42, -5.44, 24.1], [-3.4, -2.74, 22.51], [-6.41, -2.73, 21.97], [-4.9, -5.36, 21.36], [-7.14, -1.28, 19.88], [-7.16, -3.94, 19.87], [-4.73, -2.64, 19.74]], "relaxed_positions_A": [[-6.77, -6.76, 7.55], [-9.04, -9.02, 7.4], [-9.03, -9.02, 10.71], [-6.78, -6.76, 10.73], [-6.76, -6.78, 13.87], [-9.04, -9.02, 13.9], [-9.11, -8.85, 17.09], [-6.7, -6.94, 17.05], [-6.77, -2.24, 7.55], [-9.04, -4.5, 7.4], [-9.03, -4.5, 10.71], [-6.78, -2.25, 10.73], [-6.75, -2.25, 13.89], [-9.02, -4.5, 13.85], [-8.93, -4.47, 16.94], [-6.69, -2.33, 17.21], [-2.26, -6.76, 7.55], [-4.52, -9.02, 7.4], [-4.52, -9.02, 10.71], [-2.26, -6.76, 10.73], [-11.28, -6.76, 13.87], [-4.51, -9.04, 13.85], [-4.41, -9.07, 16.94], [-11.2, -6.61, 17.05], [-2.26, -2.24, 7.55], [-4.52, -4.5, 7.4], [-4.52, -4.5, 10.71], [-2.26, -2.25, 10.73], [-2.29, -2.25, 13.91], [-4.52, -4.52, 13.9], [-4.6, -4.7, 17.09], [-2.33, -2.37, 17.14], [-6.77, -11.27, 7.55], [-9.04, -13.53, 7.4], [-9.03, -13.54, 10.71], [-6.78, -11.28, 10.73], [-6.8, -11.28, 13.91], [-9.04, -13.54, 13.97], [-4.54, 0.01, 17.26], [-6.83, -11.17, 17.13], [-11.29, -11.27, 7.55], [-4.52, -13.53, 7.4], [-4.52, -13.54, 10.71], [-11.29, -11.28, 10.73], [-11.27, -11.29, 13.9], [-13.55, -13.54, 13.89], [-0.06, 0.0, 16.99], [-11.21, -11.21, 17.21], [-9.48, -8.14, 30.89], [-7.97, -5.43, 30.47], [-1.92, -5.43, 29.95], [-8.7, -9.49, 28.34], [-8.7, -6.79, 28.35], [-10.96, -8.14, 28.34], [-1.92, -5.43, 26.71], [-9.45, -8.14, 26.19], [-7.93, -5.43, 25.65], [-10.2, -6.8, 23.99], [-10.19, -4.08, 24.0], [-7.94, -8.13, 23.99], [-7.95, -5.43, 22.37], [-1.94, -5.46, 21.82], [-9.43, -8.21, 21.16], [-2.61, -4.02, 19.6], [-2.82, -7.05, 19.63], [-9.58, -5.62, 19.74], [-4.96, -10.85, 30.89], [-3.45, -8.14, 30.47], [-6.44, -8.14, 29.95], [-4.18, -12.2, 28.34], [-4.18, -9.5, 28.35], [-6.44, -10.85, 28.34], [-6.44, -8.14, 26.71], [-4.93, -10.85, 26.19], [-3.42, -8.14, 25.65], [-5.67, -9.49, 24.0], [-5.69, -6.77, 23.99], [-12.45, -10.84, 24.0], [-3.43, -8.13, 22.37], [-6.45, -8.11, 21.82], [-4.91, -10.79, 21.22], [-7.34, -6.5, 19.64], [-7.13, -9.55, 19.6], [-5.07, -7.93, 19.75], [-9.48, -2.72, 30.89], [-7.97, -0.01, 30.47], [-1.92, -0.01, 29.95], [-8.7, -4.07, 28.34], [-8.7, -1.37, 28.35], [-1.93, -2.72, 28.34], [-1.92, -0.01, 26.71], [-9.45, -2.72, 26.19], [-7.93, -0.01, 25.65], [-1.16, -1.39, 24.02], [-5.68, -12.18, 24.02], [-7.93, -2.73, 24.0], [-7.91, -0.01, 22.44], [-1.93, -0.01, 21.94], [-9.43, -2.77, 21.21], [-7.12, -12.18, 19.68], [-2.6, -1.37, 19.69], [-0.39, -0.0, 19.93], [-4.96, -0.01, 30.89], [-7.97, -10.85, 30.47], [-10.95, -10.85, 29.95], [-4.18, -1.36, 28.34], [-8.7, -12.21, 28.35], [-6.44, -0.01, 28.34], [-10.95, -10.85, 26.71], [-4.93, -0.01, 26.19], [-7.93, -10.85, 25.65], [-10.19, -12.2, 24.0], [-10.19, -9.48, 24.0], [-3.43, -0.01, 24.01], [-7.92, -10.83, 22.36], [-10.92, -10.85, 21.82], [-4.89, -0.01, 21.2], [-11.66, -9.61, 19.7], [-11.69, -12.34, 19.69], [-9.31, -10.92, 19.61], [-4.96, -5.43, 30.89], [-3.45, -2.72, 30.47], [-6.44, -2.72, 29.95], [-4.18, -6.78, 28.34], [-4.18, -4.08, 28.35], [-6.44, -5.43, 28.34], [-6.44, -2.72, 26.71], [-4.93, -5.43, 26.19], [-3.42, -2.72, 25.65], [-5.67, -4.08, 24.0], [-5.67, -1.37, 24.0], [-3.43, -5.43, 23.99], [-3.41, -2.74, 22.36], [-6.4, -2.71, 21.81], [-4.92, -5.35, 21.16], [-7.18, -1.22, 19.68], [-7.15, -3.95, 19.69], [-4.78, -2.64, 19.61]], "largest_force_eV_per_A": 0.057}, "notes_on_the_results": {"warnings": ["NdSb has few states at its Fermi level, which its faces, strain or doping can therefore move, and it's calculated without spin–orbit coupling."]}, "run_times": ["structure search with the learned potential PET-MAD and D3 (138 atoms): 186 s on 16 vCPUs (Intel Xeon).", "r²SCAN+rVV10 relaxation of a slab in our DFT code, 7 runs (48 to 138 atoms): 50 to 1,426 s each on 16 vCPUs (AMD EPYC).", "r²SCAN+rVV10 single point of a slab in our DFT code, 6 runs (90 to 138 atoms): 162 to 451 s each on 60 vCPUs (Intel Xeon).", "r²SCAN+rVV10 single point of a slab in our DFT code (48 atoms): 58 s on 16 vCPUs (AMD EPYC)."]}